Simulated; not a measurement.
{"material": "P4₂/mnm MoO₂(100) on Fm-3m Rh(110)", "family": "joints between two conductors", "design": {"substrate": "Rh", "film": "MoO2 P4_2/mnm", "fit": 1}, "method": "One abrupt interface between two stoichiometric slabs in vacuum, at 0 K, with the film strained to the substrate. Indices are on the axes of each space group's standard setting. Each crystal was relaxed beforehand in r²SCAN+rVV10 in VASP. The learned potential PET-MAD ranked its faces and endings, and with D3 chose the arrangement, and but for magnetic metals and some other magnets set the film's thinning and inner displacements and each slab's far face, which DFT holds as they are. r²SCAN+rVV10 in our DFT code (PAW, 480 eV, dipole correction) relaxed up to 6 Å on each side of the interface, and the same atoms of each slab alone, for up to three pairs of endings. The values are those of the pair with the highest work of separation less the cost of its two cuts, which is the potential's less what the bare slabs gain in DFT.", "check_against_measurements": {"summary": "The works were compared with published values for 30 pairs. The 6 pairs of solid elements, whose values rest on estimated surface energies, were 0.27 J/m² off (root mean square), but the 24 of a metal on a carbide, nitride or boride, mostly measured as liquid drops and then raised by 28% (the median by which the solid metals' calculated surface energies exceed their liquids' measured surface tensions), were 1.3 J/m² too high on average, and their differences hardly beat predicting none (1.15 against 1.26 J/m²). The work functions of 41 faces, nearly all of elements, were 0.31 eV off, and 0.11 eV too low on average. Works between other compounds, and the distance, are unchecked. About a fifth of the library was added after this comparison: most of its magnets, ordered alloys and semimetals, every crystal of over 24 atoms, and those with Pr, Nd or a noble gas.", "properties": {"work of separation": {"bar": "missed, with an error in a change of 1.18 J/m², against a bar of 0.45 and 1.44 for predicting no change", "least_change_taken_as_resolved": "1.45 J/m²"}, "contact potential": {"bar": "missed, with an error in a change of 0.41 eV, against a bar of 0.30 and 0.82 for predicting no change", "least_change_taken_as_resolved": "0.45 eV"}}}, "warnings": ["MoO₂ is taken to have no magnetic order, and so has no spin here, whether or not r²SCAN would give it a moment.", "Nothing tests how far the two crystals would react in time, or whether this interface could be grown. Other faces, endings or oxygen contents can give very different values."], "substrate": {"formula": "Rh", "space_group": "Fm-3m", "lattice_lengths_A": [3.795, 3.795, 3.795], "face": "(110)", "cells_in_the_ending": 1, "outer_planes_before_relaxing": "Rh, Rh at 1.3 Å, Rh at 2.7 Å", "bare_work_function_eV": 4.54}, "film": {"formula": "MoO2", "space_group": "P4_2/mnm", "lattice_lengths_A": [4.912, 4.912, 2.706], "face": "(100)", "cells_in_the_ending": 1, "outer_planes_before_relaxing": "O, Mo at 1.1 Å, O at 2.1 Å, O at 2.5 Å", "on_the_relaxed_bare_face": "each element's outermost atom lies at a depth of 0.0 Å for O and 1.4 Å for Mo", "note": "The lattice lengths are the unstrained crystal's, and the bare levels the strained film's.", "bare_work_function_eV": 6.34}, "fit": "3 cells of MoO₂(100) on 4 of Rh(110), with [001] along [1-10], in 40.7 Å² and 81 atoms; the film is strained by +3.0% and −0.8% in the plane and −2.2% along its normal", "values": {"work_of_separation_J_per_m2": 2.07, "shortest_distance_across_A": 1.95, "contact_potential_eV": 1.8}, "standard_errors": {}, "definitions": {"work_of_separation_J_per_m2": "The energy to part the interface into two relaxed slabs, with the film still strained.", "shortest_distance_across_A": "The shortest distance between an atom of the substrate and one of the film.", "contact_potential_eV": "The film's work function less the substrate's, on the bare faces that join."}, "search": ["the learned potential PET-MAD, with D3's dispersion, relaxed 32 placings, and has a work of separation of 1.58 J/m² for this one", "MoO₂ ends, before relaxing and in one cell of its face, in O, Mo at 1.1 Å, O at 2.1 Å, O at 2.5 Å"], "other_endings": [], "bonding": "shortest distance across 1.95 Å (O–Rh, the film's atom first); contacts within 1.17 times their covalent radii and 0.7 Å of both atoms' shortest: O–Rh 9.8 per nm² at 1.95–2.21 Å, Mo–Rh 12.3 per nm² at 2.65–3.03 Å", "structure": {"cell_A": [[2.683, 0.0, 0.0], [0.0, 15.178, 0.0], [0.0, 0.0, 38.4]], "symbols": "Rh Rh Rh Rh Rh Rh Rh Rh Rh Rh Rh Rh Rh Rh Rh Rh Rh Rh Rh Rh Rh Rh Rh Rh Rh Rh Rh Rh Rh Rh Rh Rh Rh Rh Rh Rh O Mo O O Mo O O Mo O O Mo O O Mo O O Mo O O Mo O O Mo O O Mo O O Mo O O Mo O O Mo O O Mo O O Mo O O Mo O", "substrate_atoms": 36, "positions_from_the_learned_potential_A": [[0.01, 15.18, 7.35], [1.34, 1.9, 8.55], [0.0, 0.0, 9.91], [1.34, 1.9, 11.28], [0.0, 0.0, 12.58], [1.34, 1.91, 13.91], [2.68, 15.16, 15.27], [1.34, 1.93, 16.5], [0.0, 0.09, 17.98], [0.01, 3.79, 7.35], [1.34, 5.69, 8.55], [0.0, 3.8, 9.91], [1.34, 5.69, 11.28], [0.0, 3.79, 12.58], [1.34, 5.68, 13.91], [2.68, 3.83, 15.31], [1.34, 5.65, 16.75], [0.0, 3.76, 18.11], [0.01, 7.59, 7.35], [1.34, 9.49, 8.55], [0.0, 7.59, 9.91], [1.34, 9.49, 11.28], [0.0, 7.59, 12.58], [1.34, 9.48, 13.91], [0.0, 7.52, 15.26], [1.34, 9.46, 16.53], [0.0, 7.69, 17.82], [0.01, 11.38, 7.35], [1.34, 13.28, 8.55], [0.0, 11.38, 9.91], [1.34, 13.28, 11.28], [0.0, 11.38, 12.58], [1.34, 13.28, 13.94], [2.68, 11.41, 15.29], [1.34, 13.35, 16.66], [0.0, 11.25, 17.88], [0.0, 0.48, 31.05], [1.34, 0.57, 29.69], [0.0, 11.84, 28.8], [1.35, 14.29, 28.54], [0.0, 13.27, 27.33], [1.34, 12.2, 26.29], [0.0, 14.73, 26.09], [1.35, 0.6, 24.97], [0.0, 11.84, 23.97], [1.34, 14.34, 23.66], [0.0, 13.23, 22.61], [1.34, 12.05, 21.68], [0.0, 14.65, 21.19], [1.34, 0.62, 20.17], [0.0, 12.23, 19.57], [0.0, 10.6, 31.05], [1.34, 10.69, 29.69], [0.0, 6.78, 28.8], [1.35, 9.24, 28.54], [0.0, 8.21, 27.33], [1.34, 7.14, 26.29], [0.0, 9.67, 26.09], [1.35, 10.72, 24.97], [0.01, 6.78, 23.94], [1.34, 9.3, 23.61], [0.0, 8.16, 22.5], [1.35, 7.06, 21.63], [0.0, 9.58, 21.06], [1.34, 10.85, 20.15], [0.0, 6.63, 19.49], [0.0, 5.54, 31.05], [1.34, 5.63, 29.69], [0.0, 1.72, 28.8], [1.35, 4.18, 28.54], [0.0, 3.15, 27.33], [1.34, 2.08, 26.29], [0.0, 4.61, 26.09], [1.35, 5.66, 24.97], [0.0, 1.7, 23.91], [1.34, 4.23, 23.64], [0.0, 3.11, 22.6], [1.35, 2.0, 21.54], [0.0, 4.47, 21.09], [1.34, 5.23, 19.81], [0.0, 1.81, 19.22]], "relaxed_positions_A": [[0.01, 15.18, 7.35], [1.34, 1.9, 8.55], [0.0, 0.0, 9.91], [1.34, 1.9, 11.28], [0.0, 0.0, 12.58], [1.34, 1.9, 13.91], [2.68, 15.17, 15.27], [1.34, 1.93, 16.5], [0.0, 0.11, 17.95], [0.01, 3.79, 7.35], [1.34, 5.69, 8.55], [0.0, 3.8, 9.91], [1.34, 5.69, 11.28], [0.0, 3.79, 12.58], [1.34, 5.68, 13.91], [2.68, 3.82, 15.28], [1.34, 5.62, 16.76], [0.0, 3.69, 18.06], [0.01, 7.59, 7.35], [1.34, 9.49, 8.55], [0.0, 7.59, 9.91], [1.34, 9.49, 11.28], [0.0, 7.59, 12.58], [1.34, 9.48, 13.92], [0.0, 7.51, 15.28], [1.34, 9.46, 16.55], [0.0, 7.69, 17.84], [0.01, 11.38, 7.35], [1.34, 13.28, 8.55], [0.0, 11.38, 9.91], [1.34, 13.28, 11.28], [0.0, 11.38, 12.58], [1.34, 13.28, 13.93], [2.68, 11.4, 15.3], [1.34, 13.34, 16.66], [0.0, 11.28, 17.88], [-0.0, 0.5, 31.05], [1.34, 0.59, 29.69], [-0.0, 11.86, 28.79], [1.34, 14.31, 28.54], [-0.0, 13.29, 27.33], [1.34, 12.22, 26.29], [0.0, 14.75, 26.09], [1.34, 0.62, 24.97], [0.0, 11.85, 23.96], [1.34, 14.37, 23.66], [0.0, 13.25, 22.6], [1.34, 12.06, 21.7], [0.0, 14.64, 21.19], [1.34, 0.62, 20.18], [0.0, 12.23, 19.59], [-0.0, 10.62, 31.05], [1.34, 10.71, 29.69], [-0.0, 6.8, 28.79], [1.34, 9.26, 28.54], [-0.0, 8.23, 27.33], [1.34, 7.16, 26.29], [0.0, 9.69, 26.09], [1.34, 10.74, 24.97], [0.0, 6.81, 23.95], [1.34, 9.32, 23.62], [0.0, 8.18, 22.53], [1.34, 7.11, 21.64], [0.0, 9.62, 21.1], [1.34, 10.85, 20.17], [0.0, 6.64, 19.5], [-0.0, 5.56, 31.05], [1.34, 5.65, 29.69], [-0.0, 1.74, 28.79], [1.34, 4.2, 28.54], [-0.0, 3.17, 27.33], [1.34, 2.1, 26.29], [0.0, 4.63, 26.09], [1.34, 5.68, 24.97], [0.0, 1.73, 23.9], [1.34, 4.26, 23.62], [0.0, 3.12, 22.58], [1.34, 1.99, 21.54], [0.0, 4.43, 21.03], [1.34, 5.22, 19.77], [0.0, 1.79, 19.19]], "largest_force_eV_per_A": 0.02}, "run_times": ["structure search with the learned potential PET-MAD and D3 (81 atoms): 231 s on 16 vCPUs (AMD EPYC).", "r²SCAN+rVV10 relaxation of a slab in our DFT code, 3 runs (36 to 81 atoms): 32 to 298 s each on 16 vCPUs (AMD EPYC).", "r²SCAN+rVV10 single point of a slab in our DFT code, 3 runs (36 to 81 atoms): 15 to 106 s each on 16 vCPUs (AMD EPYC)."]}